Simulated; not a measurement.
{"material": "Pm-3m ScAl₃(111) on Pnma GeSe(100)", "family": "metals on semiconductors and insulators", "design": {"substrate": "GeSe", "film": "ScAl3", "fit": 1}, "method": "One abrupt interface between two stoichiometric slabs in vacuum, at 0 K, with the film strained to the substrate. Indices are on the axes of each space group's standard setting. Each crystal was relaxed beforehand in r²SCAN+rVV10 in VASP. The learned potential PET-MAD ranked its faces and endings, and with D3 chose the arrangement, and but for magnetic metals and some other magnets set the film's thinning and inner displacements and each slab's far face, which DFT holds as they are. r²SCAN+rVV10 in our DFT code (PAW, 480 eV, dipole correction) relaxed up to 6 Å on each side of the interface, and the same atoms of each slab alone, for up to three pairs of endings. The values are those of the pair with the highest work of separation less the cost of its two cuts, which is the potential's less what the bare slabs gain in DFT. Band edges are those of the unstrained bulk crystals in HSE06, plus any spin–orbit shift from r²SCAN in VASP, lined up by the atoms' potentials in each slab's middle, and followed to the interface along any field there.", "check_against_measurements": {"summary": "The barriers were compared with published measurements on 249 pairs, whatever face was measured and with a pair's two barriers related by its measured gap, and were 0.45 eV off for electrons and 0.53 for holes (root mean square), with the largest misses on wide gaps. Their differences between two substrates under one metal beat predicting none, though for electrons only narrowly without the gaps of over 5 eV, but those between two metals on one substrate didn't: they were 0.44 eV off against 0.38, though 70% of those measured at 0.2 eV or more had the right sign. The works were compared with those of 62 pairs, mostly from liquid drops on ceramics or glass and then raised by 28% (the median by which the solid metals' calculated surface energies exceed their liquids' measured surface tensions), and were 0.76 J/m² too high on average, most of all on nitrides, SiC and diamond, and their differences were worse than predicting none (1.04 against 0.54 J/m²). The dipole is unchecked. Where two metals' barriers were calculated to differ by 0.65 eV or more, the measured difference was typically a third of that, so a ranking of metals is the calculation's, and may not hold in real contacts. The 25 electron barriers that were calculated at 0.6 eV or less, with 1.5 eV or more for holes, were 0.5 eV too low on average. About a fifth of the library was added after this comparison: most of its magnets, ordered alloys and semimetals, every crystal of over 24 atoms, and those with Pr, Nd or a noble gas. Eleven electron barriers with those metals, seven of them Cr's, were then 0.77 eV off, or 0.43 without Cr on BN, which was 2.2 eV too low. Three more were stopped unfinished.", "properties": {"electron barrier": {"bar": "missed, with an error in a change of substrate of 0.63 eV, against a bar of 0.40 and 1.31 for predicting no change", "least_change_taken_as_resolved": "0.65 eV"}, "hole barrier": {"bar": "missed, with an error in a change of substrate of 0.80 eV, against a bar of 0.40 and 1.71 for predicting no change", "least_change_taken_as_resolved": "0.8 eV"}}, "failed": {"a barrier's change between two metals on one substrate": "an error of 0.44 eV, against a bar of 0.40 and 0.38 for predicting no change", "work of separation": "an error in a change of 1.04 J/m², against a bar of 0.45 and 0.54 for predicting no change"}}, "known_limit": "Against measurements of liquid metals on crystals with a gap, this method's works of separation did worse than predicting no change. They are those of ideal, clean faces, and can be many times the measured ones, above all on diamond, SiC and nitrides.", "warnings": ["Nothing tests how far the two crystals would react in time, or whether this interface could be grown. Other faces, endings or oxygen contents can give very different values."], "caution": "Some of these results are doubtful; see the notes after them.", "substrate": {"formula": "GeSe", "space_group": "Pnma", "lattice_lengths_A": [10.904, 3.785, 4.571], "face": "(100)", "cells_in_the_ending": 1, "outer_planes_before_relaxing": "GeSe, GeSe at 2.6 Å", "on_the_relaxed_bare_face": "each element's outermost atom lies at a depth of 0.0 Å for Ge and 0.2 Å for Se", "hse06_gap_eV": 1.33, "r2scan_rvv10_gap_without_spin_orbit_coupling_eV": 1.04, "spin_orbit_coupling_included": true, "bare_ionisation_energy_eV": 4.97, "bare_electron_affinity_eV": 3.63}, "film": {"formula": "ScAl3", "space_group": "Pm-3m", "lattice_lengths_A": [4.079, 4.079, 4.079], "face": "(111)", "cells_in_the_ending": 1, "outer_planes_before_relaxing": "ScAl₃, ScAl₃ at 2.4 Å", "on_the_relaxed_bare_face": "each element's outermost atom lies at a depth of 0.0 Å for Al and 0.2 Å for Sc", "note": "The lattice lengths are the unstrained crystal's, and the bare levels the strained film's.", "bare_work_function_eV": 4.32}, "fit": "4 cells of ScAl₃(111) on 7 of GeSe(100), with [10-1] along [011], in 121.1 Å² and 220 atoms; the film is strained by +4.8% and +0.2% in the plane and −1.0% along its normal", "values": {"electron_barrier_eV": 0.56, "hole_barrier_eV": 0.77, "work_of_separation_J_per_m2": 0.85, "shortest_distance_across_A": 2.58, "interface_dipole_eV": 0.13}, "standard_errors": {}, "definitions": {"electron_barrier_eV": "The substrate's conduction edge less the Fermi level.", "hole_barrier_eV": "The Fermi level less the substrate's valence edge.", "work_of_separation_J_per_m2": "The energy to part the interface into two relaxed slabs, with the film still strained.", "shortest_distance_across_A": "The shortest distance between an atom of the substrate and one of the film.", "interface_dipole_eV": "How far joining raises the film's levels against the substrate's, from where a common vacuum level puts them."}, "search": ["the learned potential PET-MAD, with D3's dispersion, relaxed 32 placings, and has a work of separation of 1.00 J/m² for this one", "GeSe ends, before relaxing and in one cell of its face, in GeSe, GeSe at 2.6 Å", "ScAl₃ ends, before relaxing and in one cell of its face, in ScAl₃, ScAl₃ at 2.4 Å"], "other_endings": [], "bonding": "shortest distance across 2.58 Å (Al–Ge, the film's atom first); contacts within 1.17 times their covalent radii and 0.7 Å of both atoms' shortest: Al–Ge 5.8 per nm² at 2.58–2.81 Å, Al–Se 3.3 per nm² at 2.62–2.73 Å, Sc–Se 4.1 per nm² at 2.84–3.22 Å, Sc–Ge 2.5 per nm² at 2.86–3.14 Å", "structure": {"cell_A": [[3.785, 4.571, 0.0], [-15.142, 13.713, 0.0], [0.0, 0.0, 50.4]], "symbols": "Ge Se Se Ge Ge Se Se Ge Ge Se Se Ge Ge Se Se Ge Ge Se Se Ge Ge Se Se Ge Ge Se Se Ge Ge Se Se Ge Ge Se Se Ge Ge Se Se Ge Ge Se Se Ge Ge Se Se Ge Ge Se Se Ge Ge Se Se Ge Ge Se Se Ge Ge Se Se Ge Ge Se Se Ge Ge Se Se Ge Ge Se Se Ge Ge Se Se Ge Ge Se Se Ge Ge Se Se Ge Ge Se Se Ge Ge Se Se Ge Ge Se Se Ge Ge Se Se Ge Ge Se Se Ge Ge Se Se Ge Ge Se Se Ge Ge Se Se Ge Ge Se Se Ge Ge Se Se Ge Ge Se Se Ge Ge Se Se Ge Ge Se Se Ge Sc Al Al Al Sc Al Al Al Sc Al Al Al Sc Al Al Al Sc Al Al Al Sc Al Al Al Sc Al Al Al Sc Al Al Al Sc Al Al Al Sc Al Al Al Sc Al Al Al Sc Al Al Al Sc Al Al Al Sc Al Al Al Sc Al Al Al Sc Al Al Al Sc Al Al Al Sc Al Al Al Sc Al Al Al Sc Al Al Al", "substrate_atoms": 140, "positions_from_the_learned_potential_A": [[-12.31, 11.96, 6.93], [-14.2, 13.68, 7.14], [-12.3, 11.4, 9.4], [-10.41, 14.27, 9.61], [-12.3, 13.18, 12.44], [-10.41, 16.05, 12.71], [-8.52, 13.76, 14.94], [-10.41, 15.47, 15.21], [-12.3, 11.96, 17.89], [-14.2, 13.66, 18.16], [-12.3, 11.38, 20.39], [-10.41, 14.24, 20.66], [-12.3, 13.18, 23.35], [-10.41, 16.05, 23.61], [-8.52, 13.76, 25.84], [-10.41, 15.47, 26.11], [-11.99, 12.54, 29.04], [-14.11, 13.99, 29.15], [-12.06, 12.38, 31.74], [-9.42, 14.71, 31.88], [-4.74, 11.96, 6.93], [-6.63, 13.68, 7.14], [-4.73, 11.4, 9.4], [-6.63, 9.69, 9.61], [-8.52, 8.61, 12.44], [-6.62, 11.48, 12.71], [-4.73, 9.19, 14.94], [-6.62, 10.9, 15.21], [-4.73, 11.96, 17.89], [-6.62, 13.66, 18.16], [-4.73, 11.38, 20.39], [-6.62, 9.67, 20.66], [-8.52, 8.61, 23.35], [-6.62, 11.48, 23.61], [-4.73, 9.19, 25.84], [-6.62, 10.9, 26.11], [-4.84, 12.19, 28.62], [-6.57, 13.87, 29.09], [-4.7, 11.35, 31.3], [-6.63, 9.76, 31.59], [-8.52, 11.96, 6.93], [-10.41, 13.68, 7.14], [-8.52, 11.4, 9.4], [-10.41, 9.69, 9.61], [-8.52, 13.18, 12.44], [-10.41, 11.48, 12.71], [-8.52, 9.19, 14.94], [-10.41, 10.9, 15.21], [-8.52, 11.96, 17.89], [-10.41, 13.66, 18.16], [-8.52, 11.38, 20.39], [-10.41, 9.67, 20.66], [-8.52, 13.18, 23.35], [-10.41, 11.48, 23.61], [-8.52, 9.19, 25.84], [-10.41, 10.9, 26.11], [-8.5, 12.38, 28.72], [-10.15, 14.25, 29.28], [-8.5, 11.46, 31.49], [-7.05, 13.6, 32.01], [-0.95, 7.39, 6.93], [-2.84, 9.11, 7.14], [-0.95, 6.83, 9.4], [-2.84, 5.12, 9.61], [-0.95, 8.61, 12.44], [-2.84, 6.91, 12.71], [-0.95, 4.62, 14.94], [-2.84, 6.33, 15.21], [-0.95, 7.39, 17.89], [-2.84, 9.09, 18.16], [-0.95, 6.81, 20.39], [-2.84, 5.1, 20.66], [-0.95, 8.61, 23.35], [-2.84, 6.91, 23.61], [-0.95, 4.62, 25.84], [-2.84, 6.33, 26.11], [-1.08, 7.36, 28.74], [-3.03, 8.95, 29.0], [-1.0, 7.06, 31.45], [-3.04, 4.35, 31.6], [-4.74, 7.39, 6.93], [-6.63, 9.11, 7.14], [-4.73, 6.83, 9.4], [-2.84, 9.69, 9.61], [-4.73, 8.61, 12.44], [-6.62, 6.91, 12.71], [-4.73, 4.62, 14.94], [-6.62, 6.33, 15.21], [-4.73, 7.39, 17.89], [-6.62, 9.09, 18.16], [-4.73, 6.81, 20.39], [-2.84, 9.67, 20.66], [-4.73, 8.61, 23.35], [-6.62, 6.91, 23.61], [-4.73, 4.62, 25.84], [-6.62, 6.33, 26.11], [-4.94, 7.29, 28.81], [-6.65, 9.15, 29.08], [-4.85, 6.41, 31.44], [-3.04, 9.48, 31.51], [-12.31, 16.53, 6.93], [0.94, 4.54, 7.14], [-12.3, 15.98, 9.4], [-14.2, 14.27, 9.61], [2.84, 4.04, 12.44], [0.95, 2.34, 12.71], [-12.3, 13.76, 14.94], [0.95, 1.75, 15.21], [-12.3, 16.53, 17.89], [0.95, 4.52, 18.16], [-12.3, 15.95, 20.39], [-14.2, 14.24, 20.66], [2.84, 4.04, 23.35], [0.95, 2.34, 23.61], [-12.3, 13.76, 25.84], [0.95, 1.75, 26.11], [-12.21, 16.78, 28.99], [0.87, 4.66, 29.02], [-12.46, 16.44, 31.66], [-14.01, 14.36, 31.72], [-0.95, 2.82, 6.93], [-2.84, 4.54, 7.14], [-0.95, 2.26, 9.4], [0.94, 5.12, 9.61], [-0.95, 4.04, 12.44], [0.95, 6.91, 12.71], [2.84, 4.62, 14.94], [0.95, 6.33, 15.21], [-0.95, 2.82, 17.89], [-2.84, 4.52, 18.16], [-0.95, 2.23, 20.39], [0.95, 5.1, 20.66], [-0.95, 4.04, 23.35], [0.95, 6.91, 23.61], [2.84, 4.62, 25.84], [0.95, 6.33, 26.11], [-1.0, 2.92, 28.67], [-2.94, 4.54, 29.03], [-1.11, 2.33, 31.4], [0.84, 5.11, 31.52], [-7.39, 10.39, 43.41], [-10.24, 10.88, 43.46], [-5.52, 12.71, 43.47], [-8.33, 13.25, 43.47], [-9.94, 12.64, 41.06], [-7.09, 12.1, 41.11], [-8.04, 14.92, 41.11], [-9.0, 9.78, 41.11], [-6.79, 13.78, 38.75], [-7.73, 8.63, 38.75], [-8.68, 11.49, 38.75], [-5.84, 10.92, 38.75], [-7.43, 10.31, 36.46], [-10.26, 10.95, 36.42], [-5.55, 12.62, 36.44], [-8.42, 13.16, 36.44], [-9.98, 12.57, 33.85], [-7.14, 12.05, 34.24], [-8.0, 14.77, 34.29], [-9.08, 9.71, 34.15], [-1.71, 9.25, 43.41], [-4.56, 9.73, 43.46], [-3.63, 6.99, 43.47], [-6.43, 7.54, 43.47], [-4.26, 11.49, 41.06], [-5.2, 6.38, 41.11], [-6.14, 9.2, 41.11], [-3.32, 8.64, 41.11], [-4.9, 8.06, 38.75], [-2.06, 7.49, 38.75], [-3.0, 10.35, 38.75], [-3.95, 5.2, 38.75], [-1.74, 9.23, 36.38], [-4.58, 9.78, 36.42], [-3.64, 6.93, 36.39], [-6.5, 7.48, 36.42], [-4.36, 11.48, 34.08], [-5.26, 6.53, 34.04], [-6.18, 9.12, 34.1], [-3.41, 8.65, 34.06], [0.18, 3.54, 43.41], [-2.67, 4.02, 43.46], [2.05, 5.85, 43.47], [-0.76, 6.4, 43.47], [-2.37, 5.78, 41.06], [0.48, 5.24, 41.11], [-0.47, 8.06, 41.11], [-1.43, 2.92, 41.11], [0.78, 6.92, 38.75], [-0.16, 1.78, 38.75], [-1.11, 4.63, 38.75], [1.73, 4.06, 38.75], [0.13, 3.45, 36.42], [-2.69, 4.08, 36.42], [2.02, 5.75, 36.39], [-0.83, 6.33, 36.4], [-2.44, 5.75, 33.99], [0.42, 5.23, 34.17], [-0.42, 7.95, 34.13], [-1.47, 2.9, 34.02], [-9.28, 16.11, 43.41], [-12.13, 16.59, 43.46], [-11.2, 13.85, 43.47], [-14.01, 14.4, 43.47], [3.31, 4.64, 41.06], [-12.77, 13.24, 41.11], [1.43, 2.35, 41.11], [-10.89, 15.49, 41.11], [-12.47, 14.92, 38.75], [-9.63, 14.35, 38.75], [-10.57, 17.2, 38.75], [-11.52, 12.06, 38.75], [-9.33, 16.05, 36.45], [-12.17, 16.61, 36.4], [-11.19, 13.74, 36.39], [-14.11, 14.3, 36.45], [3.27, 4.57, 34.0], [-12.83, 13.23, 34.18], [1.44, 2.19, 34.21], [-10.94, 15.39, 34.08]], "relaxed_positions_A": [[-12.31, 11.96, 6.93], [-14.2, 13.68, 7.14], [-12.3, 11.4, 9.4], [-10.41, 14.27, 9.61], [-12.3, 13.18, 12.44], [-10.41, 16.05, 12.71], [-8.52, 13.76, 14.94], [-10.41, 15.47, 15.21], [-12.3, 11.96, 17.89], [-14.2, 13.66, 18.16], [-12.3, 11.38, 20.39], [-10.41, 14.24, 20.66], [-12.3, 13.18, 23.35], [-10.41, 16.05, 23.61], [-8.52, 13.76, 25.84], [-10.41, 15.47, 26.11], [-12.05, 12.44, 29.04], [-14.12, 13.92, 29.17], [-12.01, 12.51, 31.87], [-9.33, 14.78, 31.9], [-4.74, 11.96, 6.93], [-6.63, 13.68, 7.14], [-4.73, 11.4, 9.4], [-6.63, 9.69, 9.61], [-8.52, 8.61, 12.44], [-6.62, 11.48, 12.71], [-4.73, 9.19, 14.94], [-6.62, 10.9, 15.21], [-4.73, 11.96, 17.89], [-6.62, 13.66, 18.16], [-4.73, 11.38, 20.39], [-6.62, 9.67, 20.66], [-8.52, 8.61, 23.35], [-6.62, 11.48, 23.61], [-4.73, 9.19, 25.84], [-6.62, 10.9, 26.11], [-4.77, 12.25, 28.66], [-6.56, 13.96, 29.08], [-4.61, 11.49, 31.33], [-6.47, 9.93, 31.75], [-8.52, 11.96, 6.93], [-10.41, 13.68, 7.14], [-8.52, 11.4, 9.4], [-10.41, 9.69, 9.61], [-8.52, 13.18, 12.44], [-10.41, 11.48, 12.71], [-8.52, 9.19, 14.94], [-10.41, 10.9, 15.21], [-8.52, 11.96, 17.89], [-10.41, 13.66, 18.16], [-8.52, 11.38, 20.39], [-10.41, 9.67, 20.66], [-8.52, 13.18, 23.35], [-10.41, 11.48, 23.61], [-8.52, 9.19, 25.84], [-10.41, 10.9, 26.11], [-8.48, 12.53, 28.42], [-10.27, 14.16, 29.06], [-8.32, 11.68, 31.75], [-6.92, 13.87, 31.86], [-0.95, 7.39, 6.93], [-2.84, 9.11, 7.14], [-0.95, 6.83, 9.4], [-2.84, 5.12, 9.61], [-0.95, 8.61, 12.44], [-2.84, 6.91, 12.71], [-0.95, 4.62, 14.94], [-2.84, 6.33, 15.21], [-0.95, 7.39, 17.89], [-2.84, 9.09, 18.16], [-0.95, 6.81, 20.39], [-2.84, 5.1, 20.66], [-0.95, 8.61, 23.35], [-2.84, 6.91, 23.61], [-0.95, 4.62, 25.84], [-2.84, 6.33, 26.11], [-1.05, 7.42, 28.71], [-3.0, 9.01, 28.96], [-1.02, 7.06, 31.44], [-3.07, 4.42, 31.62], [-4.74, 7.39, 6.93], [-6.63, 9.11, 7.14], [-4.73, 6.83, 9.4], [-2.84, 9.69, 9.61], [-4.73, 8.61, 12.44], [-6.62, 6.91, 12.71], [-4.73, 4.62, 14.94], [-6.62, 6.33, 15.21], [-4.73, 7.39, 17.89], [-6.62, 9.09, 18.16], [-4.73, 6.81, 20.39], [-2.84, 9.67, 20.66], [-4.73, 8.61, 23.35], [-6.62, 6.91, 23.61], [-4.73, 4.62, 25.84], [-6.62, 6.33, 26.11], [-4.92, 7.4, 28.78], [-6.63, 9.21, 29.09], [-4.79, 6.49, 31.41], [-3.0, 9.56, 31.52], [-12.31, 16.53, 6.93], [0.94, 4.54, 7.14], [-12.3, 15.98, 9.4], [-14.2, 14.27, 9.61], [2.84, 4.04, 12.44], [0.95, 2.34, 12.71], [-12.3, 13.76, 14.94], [0.95, 1.75, 15.21], [-12.3, 16.53, 17.89], [0.95, 4.52, 18.16], [-12.3, 15.95, 20.39], [-14.2, 14.24, 20.66], [2.84, 4.04, 23.35], [0.95, 2.34, 23.61], [-12.3, 13.76, 25.84], [0.95, 1.75, 26.11], [-12.24, 16.76, 29.06], [0.9, 4.66, 29.01], [-12.39, 16.38, 31.76], [-14.01, 14.39, 31.77], [-0.95, 2.82, 6.93], [-2.84, 4.54, 7.14], [-0.95, 2.26, 9.4], [0.94, 5.12, 9.61], [-0.95, 4.04, 12.44], [0.95, 6.91, 12.71], [2.84, 4.62, 14.94], [0.95, 6.33, 15.21], [-0.95, 2.82, 17.89], [-2.84, 4.52, 18.16], [-0.95, 2.23, 20.39], [0.95, 5.1, 20.66], [-0.95, 4.04, 23.35], [0.95, 6.91, 23.61], [2.84, 4.62, 25.84], [0.95, 6.33, 26.11], [-0.99, 2.95, 28.72], [-2.93, 4.55, 28.98], [-1.08, 2.41, 31.39], [0.82, 5.27, 31.55], [-7.42, 10.33, 43.45], [-10.27, 10.81, 43.5], [-5.55, 12.64, 43.51], [-8.35, 13.19, 43.52], [-9.96, 12.57, 41.1], [-7.12, 12.03, 41.15], [-8.06, 14.85, 41.15], [-9.02, 9.71, 41.15], [-6.81, 13.71, 38.8], [-7.76, 8.57, 38.8], [-8.71, 11.42, 38.8], [-5.87, 10.85, 38.8], [-7.47, 10.25, 36.47], [-10.29, 10.84, 36.46], [-5.57, 12.53, 36.5], [-8.41, 13.09, 36.44], [-10.0, 12.51, 33.96], [-7.13, 11.96, 34.19], [-8.03, 14.71, 34.28], [-9.14, 9.56, 34.18], [-1.74, 9.18, 43.45], [-4.59, 9.67, 43.5], [-3.65, 6.93, 43.51], [-6.46, 7.47, 43.52], [-4.29, 11.43, 41.1], [-5.23, 6.31, 41.15], [-6.17, 9.14, 41.15], [-3.34, 8.57, 41.15], [-4.92, 7.99, 38.8], [-2.08, 7.42, 38.8], [-3.03, 10.28, 38.8], [-3.97, 5.14, 38.8], [-1.75, 9.18, 36.41], [-4.62, 9.7, 36.46], [-3.66, 6.89, 36.43], [-6.51, 7.42, 36.48], [-4.35, 11.41, 34.15], [-5.26, 6.49, 34.05], [-6.18, 9.08, 34.16], [-3.39, 8.64, 34.1], [0.16, 3.47, 43.45], [-2.7, 3.95, 43.5], [2.02, 5.78, 43.51], [-0.78, 6.33, 43.52], [-2.39, 5.71, 41.1], [0.45, 5.17, 41.15], [-0.49, 7.99, 41.15], [-1.45, 2.86, 41.15], [0.76, 6.85, 38.8], [-0.19, 1.71, 38.8], [-1.14, 4.57, 38.8], [1.7, 3.99, 38.8], [0.12, 3.42, 36.43], [-2.71, 4.02, 36.44], [2.01, 5.71, 36.43], [-0.82, 6.31, 36.44], [-2.4, 5.77, 34.05], [0.43, 5.23, 34.21], [-0.42, 8.01, 34.13], [-1.46, 2.9, 34.02], [-9.31, 16.04, 43.45], [-12.16, 16.52, 43.5], [-11.22, 13.78, 43.51], [-14.03, 14.33, 43.52], [3.28, 4.57, 41.1], [-12.8, 13.17, 41.15], [1.4, 2.28, 41.15], [-10.92, 15.43, 41.15], [-12.49, 14.85, 38.8], [-9.65, 14.28, 38.8], [-10.6, 17.14, 38.8], [-11.55, 11.99, 38.8], [-9.34, 16.0, 36.48], [-12.18, 16.55, 36.44], [-11.21, 13.7, 36.43], [-14.11, 14.26, 36.48], [3.27, 4.52, 34.01], [-12.82, 13.23, 34.25], [1.43, 2.15, 34.24], [-10.91, 15.36, 34.13]], "largest_force_eV_per_A": 0.06}, "notes_on_the_results": {"warnings": ["The joined cell has rearranged, moving an atom of Se in GeSe by 1.3 Å, and another search could end elsewhere.", "The calculated cell of GeSe differs in shape from its measured one by over 5%, so the fit and the strains may not be the real crystal's."]}, "run_times": ["structure search with the learned potential PET-MAD and D3 (220 atoms): 406 s on 16 vCPUs (AMD EPYC).", "r²SCAN+rVV10 potentials and edges of a bulk crystal in our DFT code (8 atoms): 7 s on 16 vCPUs (AMD EPYC).", "HSE06 band edges of a bulk crystal in our DFT code (8 atoms): 10 s on 16 vCPUs (AMD EPYC).", "r²SCAN+rVV10 relaxation of a slab in our DFT code (220 atoms): 1,661 s on 60 vCPUs (Intel Xeon).", "r²SCAN+rVV10 single point of a slab in our DFT code (220 atoms): 260 s on 60 vCPUs (AMD EPYC).", "r²SCAN+rVV10 relaxation of a slab in our DFT code, 2 runs (80 to 140 atoms): 59 to 744 s each on 16 vCPUs (AMD EPYC, Intel Xeon).", "r²SCAN+rVV10 single point of a slab in our DFT code, 2 runs (80 to 140 atoms): 51 to 401 s each on 16 vCPUs (Intel Xeon)."]}